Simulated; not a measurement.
{"material": "amorphous SiO₂/largely crystalline HfO₂ with an oxide layer of 50% Al and 50% P", "family": "dipole layers between amorphous silica and largely crystalline hafnia", "design": {"dopant": "P", "codopant": "Al", "share": 50}, "added_cations_1e14_per_cm2": {"Al": 3.63, "P": 3.63}, "method": "Learned potentials made this structure. NEP89 quenched the two films, and PET-MAD relaxed them, and then, with every mass set to 25 u, melted the middle of the stack at 5000 K, held it at 3200 K for 4.5 ps, cooled it to 1400 K in 9 ps and then to 100 K, and relaxed it. r²SCAN at 500 eV (PAW, Γ point, dipole correction) then relaxed it for up to 12 steps, towards 0.12 eV/Å. Atoms tagged 0 stayed where the potentials put them, and those tagged 2 moved as one body. The undoped stacks' and crystalline oxides' values were calculated beforehand in the DFT code, with the same PAW files. A threshold shift is the vacuum step of a blank, which is the same stack with a layer of HfO₂, less this stack's. In trials with P alone, no chain of bonds joined the silica to the hafnia in 3 of 16 cells. The shift of such a cell is that of two separate faces with the oxide between them, and not of a bonded gate stack.", "check_against_measurements": "This method missed its check: for six elements, differences between mean shifts were 0.32 V off, where 0.25 was allowed and predicting no change gives 0.44. That supports a large change's direction, and not its size. The other quantities are unchecked. Measured with Al alone, in other stacks: +40 mV for each 10¹⁴/cm² (Suarez-Segovia et al., IEEE Electron Device Letters), and +0.12 V for 0.56 nm of its oxide (Zheng et al., IEEE Transactions on Electron Devices, 2022). No measured shift was compared for P.", "limits": "There is no silicon channel, gate metal or fixed charge, and the layer was put at the interface by hand. The potentials have no explicit long-range electrostatics. PET-MAD's energies favour large dipoles more than r²SCAN's do, so it probably exaggerates differences between layers. The slab's free faces can set its gap. The melt's height is fixed by an assumed volume for each oxide, which the added thickness mostly repeats.", "note": "This is one small glass. Its step scatters from glass to glass by 0.6 to 1.2 V, depending on the layer, so only the mean of many is a prediction. A state's shares are as the DFT code divides it among the atoms, and another division would give other shares.", "zero_of_the_shifts": "The blank only adds HfO₂ to HfO₂, which should shift nothing, yet its vacuum step lies 0.26 ± 0.05 V from that of the stack with no layer, for an unknown cause. So the zero of these shifts is unsure by about that much, and those from the blank were mostly more negative than the measured ones. This layer's mean shift is negative from the blank and positive from the stack with no layer, so the calculation doesn't show which way it moves a threshold.", "threshold_shift_of_all_cells_V": {"mean": -0.025, "standard_error": 0.11, "cells": 124, "mean_from_the_stack_with_no_layer": 0.246}, "r2SCAN": {"vacuum_step_hafnia_less_silica_eV": -2.679, "slab_gap_eV": 2.967, "highest_filled_state_shares": {"O": 0.95, "Si": 0.05, "Hf": 0.0, "Al": 0.0, "P": 0.0}, "lowest_empty_state_shares": {"O": 0.38, "Si": 0.0, "Hf": 0.62, "Al": 0.0, "P": 0.0}, "threshold_shift_V": 1.091, "largest_force_left_eV_per_angstrom": 0.094, "dopants": {"Al": {"effective_coordination_number": 4.59, "oxygen_bond_angstrom": 1.827, "share_of_its_oxygens_on_Si": 0.29, "share_of_its_oxygens_on_Hf": 0.53}, "P": {"effective_coordination_number": 3.96, "oxygen_bond_angstrom": 1.54, "share_of_its_oxygens_on_Si": 0.19, "share_of_its_oxygens_on_Hf": 0.56}}, "Si_O_Si_bridges": 42, "oxygens_on_one_Si": 12, "O_O_bonds": 0}, "structure_from_the_learned_potentials": {"cell_angstrom": [10.5, 10.5, 29.0], "elements": "O Si O O Si O O O O O O O Si Si O O Si Si O O Si O O O O O O Si Si O Si Si O Si Si Si O Si O O O Si Si O O O O O Si Si O O Si Si O O O O O O Si O O O O Si O O O O Si O O O O Hf O O Hf O O O O O O O Hf O O O O O O Hf O O O O Hf O O O Hf Hf O O Hf Hf O O O O O O O O Hf O Hf O Hf Hf O Hf O Hf O Hf O Hf Hf O Hf O O Hf O Hf Hf O O Hf O Hf O Al Al Al O O O P O O O O O Al O O O O O P P P O O", "tags": "111010100010011100000100100111111011000101011111000100100001010010110010122222112211112221212122112212111122211111121222122221212111212122211211111111111111111111111111", "positions_angstrom": [[2.482, 3.184, 9.754], [1.734, 6.91, 11.127], [8.686, 1.922, 11.968], [10.174, 3.996, 5.02], [8.932, 1.904, 15.973], [6.128, 1.006, 5.497], [6.37, 3.038, 11.414], [4.032, 7.667, 8.121], [0.287, 7.834, 7.335], [8.171, 8.088, 7.685], [4.021, 9.361, 13.126], [9.475, 1.37, 5.411], [5.433, 10.312, 6.392], [3.971, 3.395, 9.103], [9.719, 8.699, 9.713], [9.642, 9.875, 12.225], [9.619, 8.668, 8.085], [2.504, 10.096, 6.653], [2.319, 4.42, 5.398], [2.261, 8.677, 5.851], [0.765, 8.012, 5.791], [6.845, 7.066, 9.687], [1.303, 0.606, 6.28], [10.314, 9.224, 5.18], [0.443, 7.619, 11.777], [5.412, 8.695, 6.074], [7.575, 3.194, 5.321], [1.197, 3.85, 10.465], [4.172, 8.397, 11.866], [4.774, 4.552, 9.988], [6.913, 7.064, 11.294], [7.188, 1.667, 11.556], [10.363, 4.022, 9.541], [4.936, 7.294, 6.817], [5.566, 4.392, 11.384], [1.814, 2.159, 12.869], [6.409, 2.52, 7.624], [6.594, 1.3, 8.685], [6.242, 6.45, 7.264], [4.842, 2.014, 9.217], [8.523, 5.543, 8.243], [9.656, 8.532, 11.366], [10.264, 0.127, 6.064], [7.404, 1.062, 9.993], [0.904, 2.833, 11.718], [3.087, 7.186, 11.987], [6.63, 5.537, 11.748], [5.704, 7.912, 11.9], [9.132, 2.937, 5.728], [0.816, 5.0, 5.652], [6.099, 10.469, 7.875], [1.958, 7.565, 9.651], [6.217, 2.586, 5.999], [9.75, 4.507, 8.117], [8.623, 1.46, 14.492], [9.269, 3.171, 7.332], [0.504, 5.069, 7.25], [4.152, 6.164, 5.94], [0.719, 6.55, 5.087], [3.913, 9.107, 10.407], [3.755, 4.588, 6.171], [3.154, 1.412, 12.425], [2.544, 9.824, 8.245], [3.454, 4.271, 7.735], [1.532, 5.317, 11.052], [7.463, 6.754, 8.257], [3.91, 5.011, 14.894], [6.238, 0.726, 12.479], [3.888, 0.28, 6.251], [4.923, 3.544, 5.672], [3.114, 8.561, 9.107], [9.679, 10.195, 7.527], [9.201, 0.602, 20.365], [2.74, 2.43, 21.96], [0.014, 2.422, 22.155], [4.144, 7.671, 22.45], [2.772, 0.673, 23.911], [8.024, 0.674, 23.912], [10.391, 4.107, 18.094], [1.719, 10.484, 17.22], [0.008, 5.918, 22.159], [8.018, 4.172, 23.926], [1.421, 4.048, 16.878], [4.19, 3.966, 20.07], [4.473, 4.317, 17.538], [6.553, 7.884, 19.852], [9.391, 4.169, 22.451], [2.768, 4.17, 23.921], [0.334, 0.667, 23.97], [8.544, 6.771, 18.045], [2.732, 5.916, 21.963], [9.791, 2.271, 18.732], [7.982, 5.916, 21.965], [2.107, 6.154, 19.829], [7.991, 2.432, 21.965], [0.015, 9.416, 22.152], [0.342, 5.981, 18.803], [1.231, 8.05, 19.801], [1.482, 2.421, 23.543], [8.021, 7.669, 23.916], [9.137, 7.593, 20.373], [5.58, 7.676, 23.98], [2.762, 5.358, 16.496], [7.682, 9.628, 19.884], [8.764, 4.322, 20.032], [9.112, 3.408, 16.538], [4.144, 4.173, 22.45], [6.733, 2.424, 23.547], [5.261, 9.421, 22.159], [6.196, 7.225, 16.846], [6.72, 0.808, 20.024], [1.426, 0.629, 19.748], [9.224, 9.37, 18.538], [1.535, 3.993, 19.632], [7.72, 1.116, 16.929], [0.33, 7.67, 23.975], [5.125, 7.603, 18.431], [5.584, 0.673, 23.973], [9.396, 7.667, 22.448], [5.577, 4.172, 23.979], [3.685, 0.389, 17.002], [4.15, 0.674, 22.447], [2.769, 7.669, 23.918], [6.728, 5.922, 23.551], [5.265, 2.425, 22.158], [7.99, 2.288, 19.866], [5.258, 5.924, 22.164], [2.741, 9.451, 19.908], [2.739, 9.42, 21.962], [10.496, 0.404, 18.357], [7.797, 6.154, 19.833], [3.212, 6.457, 18.151], [1.481, 9.417, 23.543], [1.458, 6.679, 15.595], [7.991, 9.42, 21.963], [2.678, 2.288, 19.821], [0.327, 4.168, 23.977], [9.401, 0.669, 22.445], [6.731, 9.421, 23.545], [3.485, 1.968, 18.062], [3.881, 9.228, 18.191], [1.477, 5.916, 23.547], [3.784, 7.644, 20.327], [4.579, 0.669, 13.59], [9.442, 7.242, 15.546], [9.523, 0.905, 13.066], [10.131, 7.683, 18.793], [7.929, 7.542, 16.531], [5.823, 5.622, 19.193], [0.686, 9.042, 14.989], [5.583, 0.185, 15.879], [5.192, 4.218, 18.857], [4.763, 2.689, 14.342], [6.459, 9.733, 18.008], [4.368, 4.399, 12.538], [6.357, 3.243, 18.92], [7.749, 9.266, 15.94], [1.198, 0.221, 15.382], [2.395, 3.436, 13.797], [2.982, 0.573, 15.136], [10.288, 1.024, 16.352], [8.338, 7.639, 11.742], [0.758, 1.203, 13.736], [6.885, 10.302, 16.648], [3.91, 3.852, 13.904], [0.376, 7.777, 15.814], [0.471, 8.162, 17.286], [3.858, 0.633, 20.411]]}, "structure_after_r2SCAN": {"cell_angstrom": [10.5, 10.5, 29.0], "elements": "O Si O O Si O O O O O O O Si Si O O Si Si O O Si O O O O O O Si Si O Si Si O Si Si Si O Si O O O Si Si O O O O O Si Si O O Si Si O O O O O O Si O O O O Si O O O O Si O O O O Hf O O Hf O O O O O O O Hf O O O O O O Hf O O O O Hf O O O Hf Hf O O Hf Hf O O O O O O O O Hf O Hf O Hf Hf O Hf O Hf O Hf O Hf Hf O Hf O O Hf O Hf Hf O O Hf O Hf O Al Al Al O O O P O O O O O Al O O O O O P P P O O", "tags": "111010100010011100000100100111111011000101011111000100100001010010110010122222112211112221212122112212111122211111121222122221212111212122211211111111111111111111111111", "positions_angstrom": [[2.561, 3.182, 9.752], [1.785, 6.905, 11.124], [8.874, 1.922, 11.876], [10.174, 3.996, 5.02], [9.232, 1.975, 15.879], [6.128, 1.006, 5.497], [6.574, 3.05, 11.312], [4.032, 7.667, 8.121], [0.287, 7.834, 7.335], [8.171, 8.088, 7.685], [4.118, 9.379, 13.094], [9.475, 1.37, 5.411], [5.433, 10.312, 6.392], [4.036, 3.387, 9.074], [9.745, 8.674, 9.714], [9.752, 9.862, 12.208], [9.619, 8.668, 8.085], [2.504, 10.096, 6.653], [2.319, 4.42, 5.398], [2.261, 8.677, 5.851], [0.765, 8.012, 5.791], [6.871, 7.082, 9.693], [1.303, 0.606, 6.28], [10.314, 9.224, 5.18], [0.476, 7.571, 11.782], [5.412, 8.695, 6.074], [7.575, 3.194, 5.321], [1.263, 3.862, 10.425], [4.225, 8.386, 11.846], [4.916, 4.541, 9.887], [6.97, 7.064, 11.291], [7.379, 1.671, 11.455], [10.408, 4.033, 9.535], [4.936, 7.294, 6.817], [5.713, 4.368, 11.275], [1.97, 2.173, 12.78], [6.409, 2.52, 7.624], [6.594, 1.3, 8.685], [6.242, 6.45, 7.264], [4.904, 1.989, 9.252], [8.523, 5.543, 8.243], [9.714, 8.511, 11.358], [10.264, 0.127, 6.064], [7.53, 1.063, 9.907], [1.004, 2.853, 11.696], [3.131, 7.19, 11.996], [6.723, 5.527, 11.731], [5.749, 7.884, 11.908], [9.132, 2.937, 5.728], [0.816, 5.0, 5.652], [6.099, 10.469, 7.875], [1.98, 7.589, 9.666], [6.217, 2.586, 5.999], [9.75, 4.507, 8.117], [8.862, 1.514, 14.42], [9.269, 3.171, 7.332], [0.504, 5.069, 7.25], [4.152, 6.164, 5.94], [0.719, 6.55, 5.087], [3.962, 9.1, 10.397], [3.755, 4.588, 6.171], [3.307, 1.446, 12.283], [2.544, 9.824, 8.245], [3.454, 4.271, 7.735], [1.623, 5.313, 11.022], [7.463, 6.754, 8.257], [4.171, 5.013, 14.731], [6.431, 0.721, 12.372], [3.888, 0.28, 6.251], [4.923, 3.544, 5.672], [3.132, 8.573, 9.102], [9.679, 10.195, 7.527], [9.559, 0.675, 20.203], [3.091, 2.518, 21.8], [0.366, 2.51, 21.994], [4.496, 7.759, 22.29], [3.124, 0.761, 23.75], [8.375, 0.762, 23.751], [10.726, 4.2, 17.967], [2.028, 10.513, 17.118], [0.359, 6.006, 21.999], [8.369, 4.26, 23.765], [1.754, 4.132, 16.752], [4.563, 4.036, 19.918], [4.809, 4.398, 17.387], [6.897, 7.945, 19.728], [9.742, 4.257, 22.29], [3.12, 4.258, 23.76], [0.685, 0.755, 23.809], [8.883, 6.848, 17.89], [3.083, 6.004, 21.802], [10.162, 2.363, 18.613], [8.333, 6.004, 21.804], [2.457, 6.261, 19.665], [8.342, 2.52, 21.804], [0.366, 9.504, 21.991], [0.673, 6.063, 18.697], [1.574, 8.157, 19.625], [1.833, 2.509, 23.382], [8.372, 7.757, 23.755], [9.48, 7.68, 20.218], [5.931, 7.764, 23.82], [3.082, 5.435, 16.341], [8.037, 9.686, 19.729], [9.112, 4.399, 19.903], [9.425, 3.476, 16.449], [4.496, 4.261, 22.289], [7.084, 2.512, 23.387], [5.612, 9.509, 21.998], [6.528, 7.279, 16.686], [7.087, 0.88, 19.882], [1.785, 0.734, 19.619], [9.586, 9.435, 18.392], [1.901, 4.084, 19.49], [8.046, 1.161, 16.86], [0.681, 7.758, 23.814], [5.48, 7.699, 18.268], [5.935, 0.761, 23.812], [9.747, 7.755, 22.287], [5.928, 4.26, 23.818], [3.985, 0.466, 16.827], [4.501, 0.762, 22.286], [3.12, 7.757, 23.757], [7.079, 6.01, 23.39], [5.617, 2.513, 21.997], [8.335, 2.369, 19.697], [5.609, 6.012, 22.003], [3.09, 9.552, 19.733], [3.09, 9.508, 21.801], [10.832, 0.49, 18.247], [8.137, 6.234, 19.67], [3.551, 6.548, 17.986], [1.832, 9.505, 23.382], [1.773, 6.716, 15.405], [8.342, 9.508, 21.802], [3.037, 2.376, 19.658], [0.678, 4.256, 23.816], [9.752, 0.757, 22.284], [7.082, 9.509, 23.384], [3.805, 2.036, 17.894], [4.235, 9.323, 18.031], [1.828, 6.004, 23.386], [4.127, 7.74, 20.17], [4.74, 0.693, 13.401], [9.756, 7.278, 15.374], [9.706, 0.915, 12.983], [10.472, 7.76, 18.635], [8.255, 7.598, 16.356], [6.172, 5.702, 19.035], [0.991, 9.079, 14.84], [5.903, 0.236, 15.793], [5.544, 4.299, 18.693], [4.957, 2.668, 14.239], [6.828, 9.739, 17.889], [4.481, 4.303, 12.386], [6.713, 3.328, 18.751], [8.074, 9.334, 15.796], [1.458, 0.253, 15.263], [2.579, 3.41, 13.748], [3.225, 0.628, 15.001], [10.595, 1.093, 16.244], [8.38, 7.653, 11.764], [0.96, 1.182, 13.645], [7.213, 10.351, 16.531], [4.096, 3.82, 13.787], [0.688, 7.807, 15.647], [0.803, 8.168, 17.118], [4.22, 0.72, 20.253]]}, "run_times": ["melt and quench of 2 cells with the learned potential PET-MAD, 64 runs (168 atoms): 2,604 to 7,128 s each on 4 vCPUs (AMD EPYC, Intel Xeon).", "r²SCAN relaxation, 127 runs (168 atoms): 114 to 1,436 s each on 16 vCPUs (AMD EPYC, Intel Xeon).", "HSE06 single point, 4 runs (168 atoms): 409 to 771 s each on 16 vCPUs (AMD EPYC, Intel Xeon)."]}